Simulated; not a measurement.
{"formula": "K3InAs2", "space_group": "Ibam", "property": "refractive index and optical absorption", "method": {"name": "r²SCAN+rVV10 by independent particles, moved to HSE06's gap, without excitons, local fields, phonons or spin–orbit coupling", "program": "dft", "known_error": "In our tests on 54 crystals with direct gaps over 1.2 eV, it missed the refractive index measured below the gap by 3% on average, while Abbe numbers were about a quarter too high, and absorption near the edge was often only half the measured."}, "notes": ["The onsets share the error of HSE06's gap. In our tests on 150 semiconductors to which it gave 1 to 4 eV, HSE06 missed the measured gap by 0.3 eV on average, and was up to about 1 eV too narrow in ionic ones."], "caution": "The crystal's structure or ground state is in some doubt; see the notes after the results.", "values": {"refractive_index_at_long_wavelengths": 2.61, "electronic_permittivity": 6.83, "refractive_index_at_589_nm": 3.13, "refractive_index_at_589_nm_by_polarisation": {"along a": 3.03, "along b": 3.19, "along c": 3.16}, "birefringence_at_long_wavelengths": 0.125, "birefringence_at_589_nm": 0.161, "abbe_number": null, "onset_of_direct_absorption_at_1_per_μm_eV": 1.44, "onset_above_band_gap_eV": 0.15, "onset_of_direct_absorption_at_10_per_μm_eV": 2.18, "direct_absorption_at_589_nm_per_μm": 7.6, "efficiency_of_an_ideal_solar_cell_0.5_μm_thick_by_direct_absorption_percent": 29.3}, "structure": {"cell": {"a": 7.742, "b": 14.763, "c": 6.914}, "sites": [["K", "4a", 0, 0, 0.25], ["K", "8j", 0.2056, 0.3192, 0], ["In", "4b", 0.5, 0, 0.25], ["As", "8j", 0.1936, 0.6001, 0]], "relaxed_in": "r²SCAN+rVV10", "starting_structure": "a calculated one, made by putting other elements into a structure from the Materials Project or the Crystallography Open Database and relaxing it with the learned potential PET-OMat"}, "ground_state": {"method": "r²SCAN+rVV10", "program": "dft", "energy_above_hull_meV_per_atom": 0, "magnetic_order": "none"}, "notes_on_the_results": {"notes": ["Every transition is moved up by 0.33 eV, which makes the least direct gap 1.30 eV, as in HSE06. That is also its band gap, to within 0.02 eV.", "The transition across r²SCAN+rVV10's least direct gap, at Γ, is forbidden or nearly so: its Kane energy 2|p|²/m is under 0.01 eV. The first transition at that point whose mean Kane energy is 1 eV or more lies 0.05 eV higher.", "Some polarisation reaches 1 per μm at 1.36 eV, and at 1.48 eV all of them do, a spread of 0.11 eV. By axis, it is first reached at 1.36 eV along a, 1.48 eV along b and 1.47 eV along c.", "Up to 8 eV, the mean ε₂, smoothed by 0.1 eV, has a peak of 11 at 3.9 eV.", "Light of 589 nm lies above the direct gap, so the index there is the real part of a complex one, which we haven't tested and which can change fast with the wavelength. The mean index doesn't rise from 656 nm to 486, where it is 3.01 and 3.00, so it has no Abbe number.", "Sunlight (AM1.5G) offers 36.1 mA/cm² above the band gap of 1.29 eV, of which a film 500 nm thick on a mirror, with no reflection at its front, absorbs 32.1. With only the radiative loss of a perfect absorber with that gap, a film's efficiency would be 29.3%.", "The remaining notes are on the crystal's structure and ground state.", "At its size, the gap in r²SCAN+rVV10 is typically 20 to 40% too narrow, by our tests, and can be under half the real one."]}, "run_times": {"this_property": ["HSE06 single point with band energies (12 atoms, 48 k-points, bands at 5 k-points): 22 s on 16 vCPUs (AMD EPYC).", "r²SCAN+rVV10 single point with independent-particle optics (12 atoms, 75 k-points, 139 bands, k·p interpolation between the k-points): 2.0 min on 4 vCPUs (Intel Xeon).", "r²SCAN+rVV10 single point with independent-particle optics (12 atoms, 75 k-points, 1 k-point for the optics, 20 empty bands): 75 s on 4 vCPUs (Intel Xeon).", "Together these used 19 vCPU-minutes."]}}